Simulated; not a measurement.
{"formula": "Ba2Fe2Ti4O13", "space_group": "C2/m", "property": "magnetic ordering temperature, exchange couplings and magnons", "method": {"name": "r²SCAN linear response, with a classical Monte Carlo", "program": "The DFT code and UppASD 6.0.2", "known_error": "On insulators it came within a fifth of the measured ordering temperature for 10 of 16 in our first test, but within a quarter for only 3 of 11 in a second, where it gave 0.5 to 5 times the measured one."}, "notes": ["These values belong to the calculated collinear order, which may well not be the real one, and another order would have others.", "The spins are turned slightly, with all the electrons free to relax, and the energy is mapped on E = −Σ J e·e over pairs of unit vectors, so a positive J favours parallel spins.", "The response is on a k-mesh of 40 points, with 432 empty bands and a smearing of 0.05 eV.", "The response leaves out the U with which the crystal was relaxed.", "The model leaves out anisotropy, which can hold a collinear order against a small gain.", "The Curie–Weiss temperature is much rougher than an ordering temperature, and can have the wrong sign where couplings compete.", "A coupling's neighbours are the number of such pairs that an atom of its first site has, on average.", "With the same couplings, quantum spins S would have mean-field and Curie–Weiss temperatures (S + 1)/S times as large as these classical ones.", "For Cr, Mn, Fe and Ni, r²SCAN's couplings are about 1.1 to 1.7 times too strong (judging by Alaei et al., arXiv:2504.15764). Classical spins order too low, which partly hides that in the temperature.", "An element's sites are numbered as they come in the structure.", "The remaining notes are on the crystal's structure and ground state.", "In our tests on oxides, the gap in r²SCAN with a U missed measured ones by 0.5 eV on average, and was about as often too wide as too narrow.", "r²SCAN+U can choose the wrong magnetic order, or give one to a crystal that really has none."], "caution": "Some of these results are doubtful; see the notes after them.", "structure": {"cell": {"a": 15.257, "b": 3.893, "c": 9.161, "beta": 98.69}, "sites": [["Ba", "4i", 0.4499, 0, 0.2314], ["Fe", "4i", 0.2408, 0, 0.7673], ["Ti", "4i", 0.1212, 0, 0.0898], ["Ti", "4i", 0.168, 0, 0.4378], ["O", "2a", 0, 0, 0], ["O", "4i", 0.0708, 0, 0.299], ["O", "4i", 0.1286, 0, 0.6148], ["O", "4i", 0.1642, 0, 0.9151], ["O", "4i", 0.2354, 0, 0.2404], ["O", "4i", 0.2992, 0, 0.569], ["O", "4i", 0.3683, 0, 0.8874]], "relaxed_in": "r²SCAN+U (U = 2.5 eV on Fe and 1.4 eV on Ti)", "starting_structure": "a calculated one from the Alexandria database"}, "values": {"neel_temperature_K": null, "mean_field_temperature_K": 465, "curie_weiss_temperature_K": -465, "model_keeps_the_order": false, "magnon_bandwidth_meV": null, "mean_spins_with_what_they_induce_μB": {"Fe": 4.84}, "chief_couplings": [{"pair": "Fe–Fe", "distance_Å": 3.89, "neighbours": 2, "spins": "opposed", "J_meV": -59.2}, {"pair": "Fe–Fe", "distance_Å": 4.66, "neighbours": 2, "spins": "half opposed", "J_meV": -1.0}, {"pair": "Fe–Fe", "distance_Å": 5.32, "neighbours": 2, "spins": "half opposed", "J_meV": -0.38}, {"pair": "Fe–Fe", "distance_Å": 9.03, "neighbours": 1, "spins": "opposed", "J_meV": -0.21}]}, "ground_state": {"method": "r²SCAN+U", "program": "dft", "energy_above_hull_meV_per_atom": 7, "magnetic_order": "antiferromagnetic"}, "notes_on_the_results": {"notes": ["In this calculation it is an insulator. The moments on O3 (0.10 μB) and O4 (0.12 μB) count as induced, and not as spins.", "All of one atom's couplings add up to: Fe +120 meV. In such a sum each counts as positive where it favours this order. The model fades them out between 7 and 14 Å, and each sum is of the faded ones, though the chief couplings are given whole. In the model, parallel spins lie 120 meV per spin above this order, with the structure held.", "Cooled in UppASD, the model ends in a spiral or canted state, 0.17 meV per spin below this order. That gain is 0.3% of the cooled state's energy. In that state the Fe–Fe pairs at 5.32 Å that are opposed in this order have a mean cosine of +0.80, and the Fe–Fe pairs at 5.32 Å that are parallel in this order have a mean cosine of −0.80.", "In a classical Monte Carlo (UppASD) the cooled state orders at 33 K, against 465 K in mean field. Since that state isn't the collinear order that was calculated, only the mean-field figure, which is nearly the same for both, is given as a value. Its couplings of over a twentieth of the strongest join the spins only into chains. The Monte Carlo's figure then rests on what little holds the order together, and on the shape of the sample that was simulated, so it isn't given as a value. Whether and where the real crystal orders would also depend on quantum fluctuations and on the anisotropy, which is left out."]}, "run_times": {"this_property": ["r²SCAN single point (42 atoms, 36 k-points, spin-polarised, light settings): 17 s on 16 vCPUs (AMD EPYC).", "r²SCAN single point with exchange couplings (42 atoms, 40 k-points, spin-polarised): 9.4 min on 32 vCPUs (AMD EPYC).", "UppASD, classical Heisenberg Monte Carlo temperature scan with the model's ground state (4 spins and 148 couplings per cell, supercells of some thousands of spins): 53 s on 16 vCPUs (Intel Xeon).", "Together these used 5.3 vCPU-hours."]}}